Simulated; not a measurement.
{"formula": "Tl2NiPu3O12", "space_group": "C2/m", "property": "magnetic ground state among collinear orders", "method": {"name": "r²SCAN", "program": "dft", "known_error": "On compounds of Ce, Yb and the actinides in our tests, it told rightly whether a magnet has a net moment or is an antiferromagnet in 29 of 41, and gave moments to 30 of 43 that have no magnetic order."}, "notes": ["The moments are spins alone, and a site's is that within a sphere whose radius is about 0.4 of its atom's shortest bond.", "A label such as Pu2 counts that element's sites, in the structure's order.", "The values with spin–orbit coupling rest on a further run, with no atom moved and the spins started along c. All the others leave it out. A small change in an actinide's spin doesn't show that the coupling matters little.", "A partly filled 5f shell has several states in r²SCAN, and a calculation can end in one that is up to 0.1 eV per atom above the lowest, with another gap and another ranking of the magnetic orders. An order of the 5f electrons can distort a crystal far more here than it really does: in our tests it strained a cubic one by 3.5%.", "The moments on plutonium are the spins alone, without the orbital moment, which opposes the spin and is usually as large or larger. The real moments on plutonium, and their order, may be quite different, or they may vanish.", "r²SCAN puts the filled 5f levels of plutonium too high and the empty ones too low, so the real gap may be much wider than r²SCAN's, as it was by 1.5 to 2 eV in our tests of three dioxides.", "With spin–orbit coupling a gap in r²SCAN is usually too narrow, so it needn't be nearer the real one than the gap without."], "caution": "Some of these results are doubtful; see the notes after them.", "structure": {"cell": {"a": 12.33, "b": 7.836, "c": 7.199, "beta": 120.19}, "sites": [["Tl", "4i", 0.3397, 0, 0.52], ["Ni", "2a", 0, 0, 0], ["Pu", "2c", 0, 0, 0.5], ["Pu", "4e", 0.25, 0.25, 0], ["O", "4i", 0.0631, 0, 0.315], ["O", "4i", 0.3198, 0, 0.0698], ["O", "8j", 0.1248, 0.1818, 0.0553], ["O", "8j", 0.1356, 0.2007, 0.6775]], "relaxed_in": "r²SCAN", "starting_structure": "a calculated one from the Alexandria database"}, "values": {"magnetic_order": "ferromagnetic", "kind_of_order_is_decided_in_this_method": true, "net_moment_μB_per_formula_unit": 6.0, "magnetisation_T": 0.23, "site_moments_μB": {"Ni": 1.51, "Pu2": 1.2, "Pu1": 1.83, "O1": -0.08, "O3": -0.04, "O2": -0.1, "O4": -0.11}, "with_spin_orbit": {"sizes_of_spin_moments_μB": {"Ni": 1.52, "Pu": {"from": 1.11, "to": 1.68}}, "net_spin_moment_μB_per_formula_unit": 5.8}, "without_it_on_the_same_k_points": {"sizes_of_spin_moments_μB": {"Ni": 1.51, "Pu": {"from": 1.2, "to": 1.83}}, "net_spin_moment_μB_per_formula_unit": 6.0}, "list_of_orders_from_another_structure_or_filling": [{"order": "parallel spins", "energy_meV_per_magnetic_atom": 0}, {"order": "spins opposed in 1/3 of the Ni–Pu pairs at 3.62 Å, 2/3 of the Pu–Pu pairs at 3.88 Å and 2/3 at 6.11 Å", "energy_meV_per_magnetic_atom": 17.4}, {"order": "spins opposed in 1/6 of the Ni–Pu pairs at 3.62 Å, 1/3 of the Pu–Pu pairs at 3.88 Å and 1/3 at 6.11 Å", "energy_meV_per_magnetic_atom": 22}, {"order": "Ni opposed to Pu (spins opposed in all of the Ni–Pu pairs at 3.62 Å, none of the Pu–Pu pairs at 3.88 Å and none at 6.11 Å)", "energy_meV_per_magnetic_atom": 50}]}, "ground_state": {"method": "r²SCAN", "program": "dft", "energy_above_hull_meV_per_atom": 130}, "notes_on_the_results": {"notes": ["By their coarse meshes of k-points, the list's energies can be several meV off.", "The runs in the list of orders had another structure, spin state or filling of the orbitals than the ground state, so their energies don't measure the coupling of its spins.", "The crystal's relaxation began in space group R-3m with 18 atoms in the primitive cell, and didn't keep that symmetry.", "The pairs that O bridges at over 140° are Ni–O–Pu at 3.65 Å (144°).", "This is the lowest state found from eight collinear starts. The list's distances and energies, per Ni or Pu atom, are from rougher runs with fewer k-points, on the structure to which parallel spins first relaxed. With the two compared states relaxed and with the full k-points, the best other state (spins opposed in 1/3 of the Ni–Pu pairs at 3.62 Å, 2/3 of Pu–Pu at 3.88 Å and 1/3 at 6.11 Å) lies 14.0 meV per Ni or Pu atom higher. The list leaves out further states, from +27 up.", "Parallel spins gain 41 meV per Ni or Pu atom by a distortion that changes the crystal's symmetry, to which an opposed order led, and the comparison allows for that. Much of that gain may come from another filling of the f orbitals, and not from the atoms' moves."]}}